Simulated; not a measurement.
{"formula": "KLaMgBr6", "space_group": "P-31c", "property": "orbital make-up of the electronic states", "method": {"name": "r²SCAN+rVV10, with Löwdin's projections of the states", "program": "our DFT code", "known_error": "In our tests on 61 crystals, our DFT code and VASP agreed within 0.05 eV on a centre and 1 point on a share nine times in ten, but another choice of orbitals often changes a share by 10 to 60% of itself, and typically moves a centre by 0.1 eV, or by 0.3 for an early metal's d and 0.7 for a metal's p."}, "notes": ["Our DFT code projects the states on free atoms' orbitals, made orthogonal by Löwdin's method, and our own script averages over energy, so counts and shares are approximate.", "A shell's centre is the mean energy of the middle 80% of its filled states, over all its element's atoms, and its marks are the means around their 10% and 90% points. Its count includes its share of the bonds, so a formally empty shell has one too.", "Energies are from the valence-band top, and states are counted down to −12 eV, or −17 for K 3p, La 5d and Br 4p. A shell may have gaps between its marks, so its centre is a mean and needn't be a level. Weight in a distant band can pull a mark far out, and the centre too.", "The shares of the highest filled and the lowest empty state are means over any states that are degenerate with them. Those within 0.3 eV can differ, since a flatter band nearby can outweigh that state.", "The rest of the states lies in shells that aren't named, such as most elements' outer s, or in no orbital, as between the atoms. Most metals' empty p shells aren't projected on, so their neighbours' counts and shares take in part of that weight.", "The d shell of La is wide enough to take in part of the neighbours' states, so its weight in the filled states can be too high.", "The f shell of La is empty in the free atom, so its count is mixed in from other states, and its weight in the filled states depends much on the projection.", "r²SCAN puts the empty f levels of La too low, so their share of the lowest empty states can be too high.", "These states are calculated without spin–orbit coupling, which would split Br 4p.", "The remaining notes are on the crystal's structure and ground state.", "The gap of a halide in r²SCAN+rVV10 is typically 25 to 35% too narrow, by our tests."], "values": {"filled_shells": {"K 3p": {"electrons_per_atom": 6.0, "centre_eV": -11.53, "lower_mark_eV": -11.6, "upper_mark_eV": -11.5}, "La 5d": {"electrons_per_atom": 1.6, "centre_eV": null, "lower_mark_eV": null, "upper_mark_eV": -0.6}, "La 4f": {"electrons_per_atom": 0.2, "centre_eV": -0.56, "lower_mark_eV": -1.5, "upper_mark_eV": -0.1}, "Br 4p": {"electrons_per_atom": 5.6, "centre_eV": -0.99, "lower_mark_eV": -2.2, "upper_mark_eV": -0.2}}, "shares_within_0.3_eV_of_the_valence_band_top_percent": {"Br 4p": 97, "La 5d": 1, "La 4f": 1, "the rest": 1}, "shares_within_0.3_eV_of_the_conduction_band_bottom_percent": {"La 4f": 97, "Br 4p": 1, "La 5d": 1, "the rest": 1}, "shares_of_the_highest_filled_state_percent": {"Br 4p": 98, "La 4f": 1}, "shares_of_the_lowest_empty_state_percent": {"La 4f": 99, "the rest": 1}}, "structure": {"cell": {"a": 7.294, "c": 13.582}, "sites": [["K", "2b", 0, 0, 0], ["La", "2c", "1/3", "2/3", 0.25], ["Mg", "2d", "2/3", "1/3", 0.25], ["Br", "12i", 0.0272, 0.3798, 0.6331]], "relaxed_in": "r²SCAN+rVV10", "starting_structure": "a calculated one from the Alexandria database"}, "ground_state": {"method": "r²SCAN+rVV10", "program": "our DFT code", "energy_above_hull_meV_per_atom": 68, "magnetic_order": "none"}, "notes_on_the_results": {"notes": ["Part of La 5d lies far down, among the s bands, which pull its lower mark down to −12.9 eV, and can pull its centre too, which comes out at −2.63 eV, so neither is given as a value.", "The highest energy at which K 3p holds most of the states is −11.51 eV, and the next band begins 8.55 eV above that."]}, "run_times": {"this_property": ["Our DFT code, r²SCAN+rVV10 single point with density of states (18 atoms, 48 k-points, 324-point k-mesh for the density of states): 43 s on 16 vCPUs (Intel Xeon)."]}}